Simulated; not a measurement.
{"formula": "BaB6", "space_group": "Pm-3m", "property": "relaxed structure and ground state", "method": {"name": "r²SCAN+D3", "program": "dft", "in_general": "The crystal is relaxed with density functional theory in a plane-wave PAW code, using r²SCAN+D3, with spin. That is r²SCAN, a meta-GGA functional, with the D3(BJ) correction for dispersion forces. DFT starts from a learned potential's guess (PET-MAD or PET-OMat) where that lies near the starting structure, and from the starting structure too where the guess goes far. A few collinear magnetic orders are tried wherever a moment survives, and the relaxation keeps the starting symmetry unless such an order lowers it. All this is at 0 K, for perfectly ordered crystals, without zero-point energy, spin–orbit coupling or a Hubbard U. D3 adds an attraction between pairs of atoms, whose strength goes by their elements and their numbers of neighbours. It is used with Becke–Johnson damping and without its three-body term. D4 has one, but its pair terms differ too, since they depend on charges and have other fitted numbers. In the binding between layers, chains or molecules, that difference outweighed the triples in about half of 38 crystals that we compared. For some elements the pairs' strength can change abruptly with the number of neighbours, which put steps of up to 75 meV per atom in the energies of their measured crystals as we scaled the cells. Such steps turned up with Cr, Mn, Fe, Co, Ni, Ge, Mo, Tc, Ru, Pd, In, Sn, W, Re, Tl and Pb, though seldom with some of them."}, "values": {"volume_Å3_per_atom": 10.99, "density_g_per_cm3": 4.36, "formation_energy_eV_per_atom": -0.511, "band_gap_eV": 0.0, "magnetic_order": "none"}, "structure": {"cell": {"a": 4.253}, "sites": [["Ba", "1a", 0, 0, 0], ["B", "6f", 0.2055, 0.5, 0.5]], "relaxed_in": "r²SCAN+D3", "starting_structure": "a measured one from the Crystallography Open Database", "before_relaxation": {"space_group": "Pm-3m", "cell": {"a": 4.268}, "sites": [["Ba", "1a", 0, 0, 0], ["B", "6f", 0.207, 0.5, 0.5]]}}, "measured": ["Measured at an unlisted temperature: a = 4.268 Å (Comptes Rendus Hebdomadaires des Seances de l'Academie des Sciences 234, 2621, 1952; COD 1009052). The relaxed volume is 1.1% smaller. In the measured cell, the relaxed fractional coordinates put every atom within 0.01 Å of its measured place."], "notes_on_the_results": {"notes": ["Relaxed BaB₆: space group Pm-3m, 7 atoms in the primitive cell, 10.99 Å³ per atom, 4.36 g/cm³", "Neighbours: Ba has 24 B at 3.13 Å. B has 5 B (1 at 1.75 and 4 at 1.77 Å) and 4 Ba at 3.13 Å.", "Formation energy: −0.511 eV per atom, from bcc Ba (space group Im-3m) and α-rhombohedral B (space group R-3m).", "Magnetism: no moments survive from a start with parallel spins.", "Band gap (r²SCAN+D3): none, or under 0.05 eV, as the valence and conduction bands touch or nearly do. The density of states at the Fermi level, averaged over about 0.1 eV, is under 0.02 per eV per atom."]}, "run_times": {"this_calculation": ["r²SCAN+D3 single point, 4 runs (7 atoms): from 2 s (128 k-points, light settings) to 7 s (108 k-points, spin-polarised) on 4 vCPUs (Intel Xeon), summing to 15 s.", "r²SCAN+D3 relaxation, 2 runs (7 atoms): 8 s (500 k-points, 4 steps) and 16 s (256 k-points, 5 steps) on 4 vCPUs (Intel Xeon).", "r²SCAN+D3 single point with band energies, 4 runs (7 atoms, 250 k-points): from 2 s (bands at 10 k-points) to 13 s (bands at 340 k-points) on 4 vCPUs (Intel Xeon), summing to 23 s.", "s-dftd3, D3 dispersion energies at several volumes (7 atoms): 1 s on 4 vCPUs (AMD EPYC).", "Together these used 4.2 vCPU-minutes."]}}